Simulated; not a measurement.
{"formula": "FeB", "space_group": "Pnma", "property": "the elastic constants, and the bulk, shear and Young's moduli, in HSE06", "method": {"name": "small strains in HSE06, starting from the crystal as relaxed in HSE06", "program": "dft", "run_in": "HSE06", "in_general": "The crystal is relaxed in HSE06, with D3 dispersion if its ground state is in HSE06+D3 or has layers, chains or molecules, and strained slightly along each independent direction, in its magnetic order. Each cell's atoms are relaxed on a coarse k-mesh, and r²SCAN's change of stress on a fine one corrects for that, except in magnetic, correlated or nearly gapless insulators. The moduli are Hill's means at 0 K. The DFT code relaxes the crystal and each strained cell's atoms, and gives the stresses. Our own scripts combine them and fit the constants."}, "caution": "Some of these results are doubtful; see the notes after them.", "structure": {"cell": {"a": 5.646, "b": 2.963, "c": 4.229}, "sites": [["Fe", "4c", 0.1684, 0.25, 0.1131], ["B", "4c", 0.0292, 0.25, 0.5919]], "relaxed_in": "HSE06", "starting_structure": "a measured one from the Crystallography Open Database"}, "values": {"bulk_modulus_in_HSE06_in_GPa": 166, "shear_modulus_in_HSE06_in_GPa": 134, "Young's_modulus_in_HSE06_in_GPa": 318}, "notes_on_the_results": {"notes": ["The DFT code strained the relaxed crystal in HSE06. Its largest moment is 2.99 μB. Its stresses are corrected for a coarse k-mesh by runs of r²SCAN. r²SCAN has next to no gap there, so a second coarse mesh checks that correction. HSE06 is poor for d metals. In a magnetic alloy or element, HSE06 has several states of the d orbitals, and one of lower symmetry may lie below this one. In our tests in HSE06 one did in four of eight such metals, by 0.04 to 0.21 eV per atom.", "Elastic constants in GPa (atoms relaxed under strains of about 2%, x along a and y in the plane of a and b): C₁₁ = 294, C₁₂ = 63.0, C₁₃ = 89.3, C₂₂ = 511, C₂₃ = 49.8, C₃₃ = 313, C₄₄ = 133, C₅₅ = 110, C₆₆ = 142.", "A polycrystal, by Hill's mean: bulk modulus 166 GPa, shear modulus 134 GPa, Young's modulus 318 GPa, Poisson's ratio 0.18.", "With 256 k-points on the coarse mesh in place of 216, the bulk and shear moduli are 170 and 137 GPa, and single strains' stiffnesses move by up to 6%.", "Held at HSE06's lattice and not its own, and with its atoms relaxed, r²SCAN gives a bulk modulus of 156 GPa and a shear modulus of 126 GPa."], "on_the_method": {"caveats": ["The DFT code strained the relaxed crystal in HSE06. Its largest moment is 2.99 μB. Its stresses are corrected for a coarse k-mesh by runs of r²SCAN.", "With 256 k-points on the coarse mesh in place of 216, the bulk and shear moduli are 170 and 137 GPa, and single strains' stiffnesses move by up to 6%.", "r²SCAN has next to no gap there, so a second coarse mesh checks that correction. HSE06 is poor for d metals. In a magnetic alloy or element, HSE06 has several states of the d orbitals, and one of lower symmetry may lie below this one. In our tests in HSE06 one did in four of eight such metals, by 0.04 to 0.21 eV per atom."]}}, "run_times": {"this_calculation": ["r²SCAN relaxation in a fixed cell for the elastic constants, 7 runs (8 atoms, 4,416 k-points, spin-polarised): from 5.6 min to 10 min (both of those: 6 steps) on 16 vCPUs, summing to 52 min.", "HSE06 relaxation in a fixed cell for the elastic constants, 7 runs (8 atoms, 216 k-points, spin-polarised): from 6.0 min to 13 min (both of those: 5 steps) on 16 vCPUs, summing to 64 min.", "r²SCAN single point for the elastic constants, 13 runs (8 atoms, spin-polarised): from 15 s (216 k-points) to 26 s (256 k-points) on 4 vCPUs (AMD EPYC), summing to 4.5 min.", "r²SCAN single point for the elastic constants, 7 runs (8 atoms, 4,416 k-points, spin-polarised): 62 s to 2.0 min each on 16 vCPUs, summing to 10 min.", "HSE06 single point for the elastic constants, 6 runs (8 atoms, 256 k-points, spin-polarised): 1.7 to 5.2 min each on 16 vCPUs, summing to 20 min.", "Together these used 39 vCPU-hours."]}}